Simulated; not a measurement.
{"formula": "ZnTe", "space_group": "P6_3mc", "property": "spin–orbit splittings at the band edges", "method": {"name": "r²SCAN with spin–orbit coupling", "program": "dft", "known_error": "In our tests on 11 semiconductors with no atom heavier than tellurium, r²SCAN's split-off energies were typically 5% under the measured ones (in Carrier and Wei, arXiv:cond-mat/0403409), while its gaps are usually too narrow, and its spin splittings have had only one test against measurement (Sakano et al., arXiv:1205.3005)."}, "notes": ["The bands, and so the gap, were made self-consistent with spin–orbit coupling, with no atom moved.", "The remaining notes are on the crystal's structure and ground state.", "A crystal with this formula and space group has been made, but this one began from another, predicted structure, and needn't have the same arrangement of atoms.", "The gap in r²SCAN+rVV10 is typically 20 to 30% too narrow, by our tests.", "With spin–orbit coupling a gap in r²SCAN+rVV10 is usually too narrow, so it needn't be nearer the real one than the gap without."], "caution": "Some of these results are doubtful; see the notes after them.", "structure": {"cell": {"a": 4.297, "c": 28.127}, "sites": [["Zn", "2a", 0, 0, 0], ["Zn", "2b", "1/3", "2/3", 0.1248], ["Zn", "2b", "1/3", "2/3", 0.3752], ["Zn", "2b", "1/3", "2/3", 0.7499], ["Te", "2a", 0, 0, 0.0936], ["Te", "2b", "1/3", "2/3", 0.2184], ["Te", "2b", "1/3", "2/3", 0.4687], ["Te", "2b", "1/3", "2/3", 0.8438]], "relaxed_in": "r²SCAN+rVV10", "starting_structure": "a guess, made by putting other elements into another crystal's structure, and relaxing or resizing it with learned potentials"}, "values": {"r²SCAN_gap_without_the_coupling_eV": 1.88, "r²SCAN_gap_with_the_coupling_eV": 1.61, "valence_top_at": "Γ", "conduction_bottom_at": "Γ", "valence_spin_splitting_meV": 0, "valence_spin_splitting_coefficient_α_eV_Å": "under 0.05", "conduction_spin_splitting_meV": 0, "conduction_spin_splitting_coefficient_α_eV_Å": "under 0.05"}, "measured": ["Measured on ZnTe (cubic, F-43m): band gap 2.2 eV (298 K).", "Measured on ZnTe (phase not stated): band gap 2.25 eV (direct, mainly room-temperature values).", "Measured on ZnTe (F-43m): band gap 2.26 eV (298 K)."], "ground_state": {"method": "r²SCAN+rVV10", "program": "dft", "energy_above_hull_meV_per_atom": 0, "magnetic_order": "none"}, "notes_on_the_results": {"notes": ["Without the coupling, the valence edge at Γ has three levels within 33 meV. With it, the second pair of levels there lies 23 meV lower than the first, and the third 170 meV lower. The closest fit to one threefold level has a split-off energy of 156 meV. That doesn't count as a value, since without the coupling another level lies only 129 meV beyond them, and may be among those pairs.", "Without the coupling, the conduction edge isn't a threefold level that lies clear of the other bands, so it gets no split-off energy.", "Spins at the valence edge: the band's two branches lie within 1 meV of each other. Near Γ they have no splitting that is linear in k, or one with a coefficient under 0.05 eV Å.", "Spins at the conduction edge: the band's two branches lie within 1 meV of each other. Near Γ they have no splitting that is linear in k, or one with a coefficient under 0.05 eV Å. The fit gives about 0.023, which is too small to be resolved here."]}, "run_times": {"this_property": ["r²SCAN single point, 2 runs (16 atoms): 14 s (27 k-points) and 42 s (162 k-points) on 4 vCPUs (AMD EPYC).", "r²SCAN single point with band energies (16 atoms, 27 k-points, bands at 32 k-points): 18 s on 16 vCPUs (AMD EPYC).", "r²SCAN single point with band energies (16 atoms, 27 k-points, bands at 3 k-points): 12 s on 4 vCPUs (AMD EPYC).", "r²SCAN+SOC single point with band energies (16 atoms, 27 k-points, with a search for the band edges over many further k-points): 59 s on 16 vCPUs (AMD EPYC).", "Together these used 25 vCPU-minutes."]}}